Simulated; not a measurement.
{"formula": "AuSn", "space_group": "P6_3/mmc", "property": "vacancy", "of": {"defect": "Au vacancy", "charge": 0}, "method": {"name": "r²SCAN supercell, relaxed in a fixed cell", "program": "dft", "known_error": "In 25 pure metals the vacancy's energy was 0.3 eV from the measured one on average and up to 1.1 eV off; no alloy or metallic compound was checked, and of magnetic compounds only two oxides, whose O vacancies were 0.3 and 0.9 eV too high."}, "notes": ["It is in a supercell of 48 atoms that repeats every 10.4 Å.", "Its cell was run without spin, so no moment was looked for.", "In the compound the chemical potential of Au is at most its element's, and wherever it is lower, the vacancy costs less by as much.", "The values leave out spin–orbit coupling."], "values": {"formation_energy_with_its_atom_put_in_its_element_eV": 0.5, "the_same_with_no_atom_moved_eV": 0.76, "element_as": "fcc Au (space group Fm-3m)", "change_of_net_moment_muB": null}, "structure": {"cell": {"a": 4.355, "c": 5.602}, "sites": [["Au", "2a", 0, 0, 0], ["Sn", "2c", "1/3", "2/3", 0.25]], "relaxed_in": "r²SCAN", "starting_structure": "a measured one from the Crystallography Open Database"}, "ground_state": {"method": "r²SCAN", "program": "dft", "energy_above_hull_meV_per_atom": 0, "magnetic_order": "none"}, "notes_on_the_results": {"notes": ["Relaxing moves the nearest atoms: 2 Au by 0.15 Å inwards on average; 6 Sn by 0.09 Å inwards on average.", "A learned potential (PET-OMat) gave DFT its first guess, and found no other low minimum by pushing the atoms around this vacancy."]}, "run_times": {"this_property": ["The learned potential PET-OMat, relaxations of a supercell with a vacancy (47 atoms, 1 defect position): 21 s on 16 vCPUs (Intel Xeon).", "r²SCAN relaxation in a fixed cell, 2 runs (3×3×3 k-mesh, 4 steps): 77 s (48 atoms) and 1.8 min (47 atoms) on 16 vCPUs (AMD EPYC).", "r²SCAN single point, 2 runs (4 atoms): 3 s (324 k-points) and 8 s (1,536 k-points) on 4 vCPUs (AMD EPYC).", "r²SCAN single point, 2 runs (47 atoms): 25 s (3×3×3 k-mesh) and 77 s (128 k-points) on 16 vCPUs (AMD EPYC).", "Together these used 82 vCPU-minutes.", "Its runs, timed or not, include those on the perfect crystal, but not any shared ones behind its element's energy."]}}